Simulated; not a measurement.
{"formula": "TiFeAs", "space_group": "P4/nmm", "property": "orbital make-up of the electronic states", "method": {"name": "r²SCAN, with Löwdin's projections of the states", "program": "our DFT code", "known_error": "In our tests on 61 crystals, our DFT code and VASP agreed within 0.05 eV on a centre and 1 point on a share nine times in ten, but another choice of orbitals often changes a share by 10 to 60% of itself, and typically moves a centre by 0.1 eV, or by 0.3 for an early metal's d and 0.7 for a metal's p."}, "notes": ["Our DFT code projects the states on free atoms' orbitals, made orthogonal by Löwdin's method, and our own script averages over energy, so counts and shares are approximate.", "A shell's centre is the mean energy of the middle 80% of its filled states, over all its element's atoms, and its marks are the means around their 10% and 90% points. Its count includes its share of the bonds, so a formally empty shell has one too.", "Energies are from the Fermi level, and states are counted down to −12 eV, or −17 for Ti 3d, As 4s and As 4p. A shell may have gaps between its marks, so its centre is a mean and needn't be a level. Weight in a distant band can pull a mark far out, and the centre too.", "Densities of states are of both spins, and are converged to about 5%, except beside narrow peaks and in dips. Those at the Fermi level are averaged over about 0.1 eV, so beside a steep edge they take in its tail.", "The rest of the states lies in shells that aren't named, such as most elements' outer s, or in no orbital, as between the atoms. Most metals' empty p shells aren't projected on, so their neighbours' counts and shares take in part of that weight.", "The remaining notes are on the crystal's structure and ground state.", "r²SCAN puts the magnetic metals Cr, Fe and Co too low in energy beside many of their compounds, so one that has been made can seem unstable, most of all where that element is among its competing phases.", "In square sheets of Fe in tetrahedra, r²SCAN gives moments that are too large, and often a gap. Real crystals with such sheets are mostly metals, with smaller moments or, as in FeSe and LiFeAs, no magnetic order.", "r²SCAN can give a metal moments that are too large, or that the real one lacks, and can choose the wrong order."], "structure": {"origin_choice": 2, "cell": {"a": 3.603, "c": 6.619}, "sites": [["Ti", "2c", 0.25, 0.25, 0.348], ["Fe", "2a", 0.75, 0.25, 0], ["As", "2c", 0.25, 0.25, 0.7379]], "relaxed_in": "r²SCAN", "starting_structure": "a calculated one from the Alexandria database"}, "values": {"filled_shells": {"Ti 3d": {"electrons_per_atom": 3.1, "centre_eV": -2.18, "lower_mark_eV": -6.1, "upper_mark_eV": -0.4}, "Fe 3d": {"electrons_per_atom": 6.8, "centre_eV": -2.9, "lower_mark_eV": -5.0, "upper_mark_eV": -0.9}, "As 4s": {"electrons_per_atom": 1.5, "centre_eV": -12.64, "lower_mark_eV": -13.4, "upper_mark_eV": -9.9}, "As 4p": {"electrons_per_atom": 4.0, "centre_eV": -4.81, "lower_mark_eV": -6.7, "upper_mark_eV": -2.2}}, "states_at_the_fermi_level_per_eV_per_atom": 0.26, "mean_states_per_eV_per_atom_in_ranges_from_the_fermi_level": {"−1.5 to 0 eV": 0.59, "−0.3 to 0 eV": 0.49, "0 to 0.3 eV": 0.31, "0 to 1.5 eV": 0.97}, "shares_at_the_fermi_level_percent": {"Ti 3d": 58, "Fe 3d": 29, "As 4p": 5, "As 4s": 1, "the rest": 8}, "states_at_the_fermi_level_per_eV_per_atom_of_its_element": {"Ti 3d": 0.46, "Fe 3d": 0.23, "As 4s": 0.006, "As 4p": 0.039}}, "ground_state": {"method": "r²SCAN", "program": "our DFT code", "energy_above_hull_meV_per_atom": 26, "magnetic_order": "antiferromagnetic"}, "notes_on_the_results": {"notes": ["Within 1.5 eV of the Fermi level the density of states, per eV and atom and averaged over about 0.1 eV, is highest (1.66) at +1.20 eV. Within 1.5 eV of the Fermi level it is lowest (0.23) at +0.05 eV."]}, "run_times": {"this_property": ["Our DFT code, r²SCAN single point with density of states (12 atoms, 300 k-points, 1,620-point k-mesh for the density of states, spin-polarised): 26 s on 16 vCPUs (AMD EPYC)."]}}